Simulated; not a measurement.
{"formula": "HfZrRh", "space_group": "P4/nmm", "property": "plasma frequency and Fermi velocity", "method": {"name": "r²SCAN", "program": "The DFT code and BoltzTraP2 26.3.1", "known_error": "In our tests on 28 metals, its plasma frequencies missed the measured ones by 13% in the median and were mostly too high, most of all in the magnets Fe and FeSn, at 1.7 and 2.6 times the measured."}, "notes": ["BoltzTraP2 interpolated the bands from 180 irreducible k-points. The sums over the Fermi surface are at 300 K, without spin–orbit coupling. The plasma frequency is Drude's, unscreened. All electrons are taken to have one mean free path λ, which isn't calculated. Correlations that make electrons heavier are left out."], "caution": "The crystal's structure or ground state is in some doubt; see the notes after the results.", "values": {"plasma_frequency_eV": 3.94, "rms_fermi_velocity_1e5_m_per_s": 4.04, "resistivity_times_mean_free_path_1e-16_ohm_m2": 13.7, "lowest_plasma_frequency_eV": 3.23, "highest_plasma_frequency_eV": 4.26, "resistivity_times_mean_free_path_along_best_axis_1e-16_ohm_m2": 12.0, "resistivity_times_mean_free_path_along_worst_axis_1e-16_ohm_m2": 19.4}, "structure": {"origin_choice": 2, "cell": {"a": 3.274, "c": 10.589}, "sites": [["Hf", "2c", 0.25, 0.25, 0.0938], ["Zr", "2c", 0.25, 0.25, 0.4034], ["Rh", "2c", 0.25, 0.25, 0.7533]], "relaxed_in": "r²SCAN", "starting_structure": "a calculated one from the Open Quantum Materials Database"}, "ground_state": {"method": "r²SCAN", "program": "dft", "energy_above_hull_meV_per_atom": 17, "magnetic_order": "none"}, "notes_on_the_results": {"notes": ["The plasma frequency is 4.26 eV in the ab plane and 3.23 along c, with a root mean square of 3.94. On their own k-mesh, these sums have 0.69 states per eV and atom at the Fermi level.", "The resistivity times λ is 12.0 × 10⁻¹⁶ Ω m² in the ab plane and 19.4 along c, with a harmonic mean of 13.7.", "The remaining notes are on the crystal's structure and ground state.", "Another structure of this formula, one built by analogy with a form of HfZrIr, in space group Pnma, lies 12 meV per atom below the crystal."]}, "run_times": {"this_property": ["r²SCAN single point with band energies, 2 runs (6 atoms, 392 k-points): 11 s (bands at 72 k-points) and 16 s (bands at 180 k-points) on 4 vCPUs (Intel Xeon).", "r²SCAN single point with band energies (6 atoms, 392 k-points, bands at 320 k-points): 11 s on 16 vCPUs (Intel Xeon).", "BoltzTraP2, band interpolation and Boltzmann transport, 2 runs (6 atoms, 6 bands): 5 s (72 irreducible k-points) and 5 s (180 irreducible k-points) on 4 vCPUs (Intel Xeon).", "Together these used 5.4 vCPU-minutes."]}}